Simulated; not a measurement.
{"formula": "LaFe9Si4", "space_group": "I4/mcm", "property": "dilute substitutional solute", "of": {"solute": "Bi"}, "method": {"name": "r²SCAN supercell, relaxed in a fixed cell and corrected for its strain", "program": "dft", "known_error": "In pure non-magnetic metals, plain r²SCAN missed 22 measured heats of solution by 0.13 eV on average and up to 0.5, 32 changes of volume by 0.6 Å³ and up to 3.8, with transition metals' the worst, and 18 bindings with a vacancy by 0.07 eV and up to 0.2, and all three heats at saturation were 0.3 to 0.7 eV too high; no compound was checked; no magnet was checked in this functional."}, "notes": ["One atom of Bi took the place of one of Si or Fe or La in a ferromagnetic supercell of 56 atoms that repeats every 8.2 Å, and the atoms were relaxed in the fixed cell. Each of five unlike sites was calculated.", "An element's sites are numbered in the order in which the structure lists them.", "The remaining notes are on the crystal's structure and ground state.", "r²SCAN puts the magnetic metals Cr, Fe and Co too low in energy beside many of their compounds, so one that has been made can seem unstable, most of all where that element is among its competing phases.", "r²SCAN can give a metal moments that are too large, or that the real one lacks, and can choose the wrong order."], "caution": "Some of these results are doubtful; see the notes after them.", "structure": {"cell": {"a": 8.052, "c": 11.68}, "sites": [["La", "4a", 0, 0, 0.25], ["Fe", "4d", 0, 0.5, 0], ["Fe", "16k", 0.0635, 0.2029, 0], ["Fe", "16l", 0.1148, 0.6148, 0.3219], ["Si", "16l", 0.1786, 0.6786, 0.1201]], "relaxed_in": "r²SCAN", "starting_structure": "a calculated one from the Materials Project"}, "values": {"replaces": "Si", "heat_of_solution_from_its_element_eV": 1.62, "chemical_potential_of_the_replaced_atom_for_that_heat_from_its_element_eV": -0.76, "heat_of_solution_at_saturation_eV": 3.14, "change_of_volume_Å3_per_solute_atom": 17.7}, "ground_state": {"method": "r²SCAN", "program": "dft", "energy_above_hull_meV_per_atom": 33, "magnetic_order": "ferromagnetic"}, "notes_on_the_results": {"notes": ["Its heat of solution on Si is 1.62 eV, counted from rhombohedral Bi (space group R-3m). By these energies the host lies above a mixture of other phases, and so can't grow in equilibrium. The conditions that those would set stand in for its growth, and of them the one that favours the solute most is taken, with a chemical potential, counted from the element at 0 K, of −0.76 eV for Si, in equilibrium with solid Fe₃Si from our own calculations and solid Fe₁₃Si₂ (structure by analogy). The heat would be 2.24 eV on Fe2, 2.29 eV on La, 2.99 eV on Fe3 and 4.58 eV on Fe1, in the growth that favours each. So those differences needn't be site preferences. The Bi prefers the site of Si to that of Fe2 by 0.75 eV where the host is grown poorest in Si, and the site of Si to that of Fe2 by 0.26 eV where it is poorest in Fe or La. At saturation the heat on Si is 3.14 eV, with chemical potentials, counted from the elements at 0 K, of −1.63 eV for Bi and −0.87 eV for Si, in equilibrium with solid Fe₃Si from our own calculations, solid LaFe₃Si₂ from Alexandria and solid LaBi from the Materials Project. That heat depends on how stable solid Fe₃Si and solid LaFe₃Si₂ really are, for which only a predicted structure was used. The higher the heat at saturation, the less dissolves. The host lies 33 meV per atom above its competing phases of other formulas, and is taken as level with them for the chemical potentials, which is a convention: setting them by the host and some of those phases could move a heat by many times that much.", "With the Bi on Si, relaxing moves the nearest atoms: 9 Fe by 0.02 to 0.23 Å outwards; 1 Si by 0.06 Å outwards. The Bi ends 0.21 Å off the site, and as nearest neighbours has 9 Fe at 2.54 to 2.77 Å and 1 Si at 3.05 Å. By the cell's stress and the host's bulk modulus, each atom of Bi would swell the crystal by 17.7 Å³, or 131% of a mean atom's volume. For the fixed cell's strain, 0.10 eV has been taken off its energy there. For a large misfit, larger cells changed the heats by up to 0.2 eV in our three tests, and may change them by more. The Bi has next to no moment. It changes the crystal's net moment by −0.26 μB.", "On Fe2 the Bi would change the volume by +19.7 Å³, and has 6 Fe at 2.52 to 2.87 Å and 4 Si at 2.84 to 2.91 Å. On La it would change the volume by +1.0 Å³, ends 0.52 Å off the site, and has 12 Fe at 2.96 to 3.46 Å and 4 Si at 3.23 Å. On Fe3 it would change the volume by +22.1 Å³, and has 4 Si at 2.63 to 2.86 Å and 6 Fe at 2.65 to 2.86 Å. On Fe1 it would change the volume by +19.5 Å³, and has 8 Fe at 2.57 to 2.63 Å and 4 Si at 2.71 Å.", "No site between the atoms was calculated. Each cell was relaxed again after the Bi had been pushed 0.3 Å off its place, so that no symmetry could hold it. That lowered the cell's energy by 0.11 eV for the lone Bi on La, and the results above are for that form. A lower form may still have been missed. Zero-point motion and the entropy of vibrations are left out."]}, "run_times": {"this_property": ["Choice of a supercell: 1 s on 16 vCPUs (AMD EPYC).", "r²SCAN single point, 9 runs (spin-polarised): from 63 s (28 atoms, 384 k-points) to 11 min (56 atoms, 192 k-points) on 16 vCPUs, summing to 52 min.", "r²SCAN relaxation in a fixed cell, 16 runs (56 atoms, 32 k-points, spin-polarised): from 97 s (4 steps) to 6.8 min (6 steps) on 16 vCPUs, summing to 61 min.", "Together these used 30 vCPU-hours.", "Its runs, timed or not, include those on the perfect crystal, but not any shared ones behind its elements' energies and its competing phases."]}}